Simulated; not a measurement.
{"property": "adsorption energy", "adsorbate": "C2H4", "adsorbate_name": "ethylene", "adsorbate_formula": "C2H4", "surface": "bare hexagonal La₂O₃(0001)", "series": ["Adsorption of C2H4 on bare oxides, changing the oxide"], "definition": "The energy of the slab with one adsorbate, less those of the relaxed clean slab and the free adsorbate, so that a negative one means binding. It has no zero-point, thermal or spin–orbit term.", "method": "Plane-wave PAW DFT, with a dipole correction and Gaussian smearing of 0.01 eV, extrapolated to none. r²SCAN+rVV10 relaxed the slabs at a cutoff of 570 eV with the Γ point. rev-vdW-DF2, RPBE-D3, HSE06-D3 and ωB97M-V are self-consistent single points on those structures, at 510 eV (570 for ωB97M-V). D3 is the dftd3 library's, with zero damping for RPBE and Becke–Johnson damping for HSE06. The free adsorbate is in a box, at Γ. The DFT code's cutoffs are the middle of a smooth edge, and its single points have its search for lower electronic states. The slab's runs have no spin, and that with the adsorbate was tested for a magnetic state.", "slab": "The slab was cut from the bulk crystal, with 2 layers of five planes, of which the lowest is held. Its back is bare and relaxed. Its cell has 54 O and 36 La, and one adsorbate on one side, which is 0.83 per nm².", "search": "The learned potential PET-MAD with D3 proposed poses from 80 starts and 48 further moves. DFT took a few steps in 10 trials, and went on to relax 3. The search was for the whole molecule, and didn't look for its reactions, whose products may lie much lower. Starts were put in contact, so a barrier may lie between the gas and a structure here.", "known_errors": "Against 25 measured energies of small molecules on bare MgO, TiO₂ and ZnO, r²SCAN+rVV10 passed our check. It missed them by 0.12 eV on average (20% of their mean), always binding too strongly, and changes between like cases by 0.08 eV (23%). The other methods' errors in the energies were 9% in rev-vdW-DF2, 17% in RPBE-D3, 24% in HSE06-D3 and 19% in ωB97M-V. In 76 adsorptions of molecules on silicon and, less often, its oxide and nitride, mostly weak ones, the mean differences from our values corrected to CCSD(T) were 8% (0.05 eV) for r²SCAN+rVV10, 10% for rev-vdW-DF2, 12% for ωB97M-V, 15% for RPBE-D3 and 17% for HSE06-D3. In 70 random cases, two searches that were at least as thorough as this one differed by over 0.05 eV in five (by up to 1.2 eV, or about 50%), and in a sixth only one of them found a minimum with the molecule whole. So a lower structure is missed in a few per cent or more. In 25 cases, 1.3 to 2 times the area moved the energy by 0.02 eV on average (1%), and 0.19 at most. In 27 cases on nine crystalline faces, a slab half as thick again moved it by 0.01 eV on average (1%) and 0.08 at most, but on rutile TiO₂(110) the thickness moved it by up to 0.3 eV (12%).", "adsorption_energy_eV": {"r²SCAN+rVV10": -0.39, "rev-vdW-DF2": -0.31, "RPBE-D3": -0.31, "HSE06-D3": -0.45, "ωB97M-V": -0.39}, "agreement": "The 5 functionals agree on the sign. They span 0.14 eV, or 36% of r²SCAN+rVV10's value.", "in_r²SCAN+rVV10": {"geometry": {"about": "A bond here is a distance within 0.4 Å of the sum of two covalent radii, or 0.3 Å with H, and a partial one within about 0.7 Å.", "binding": "Its C is near enough to the surface's La for a long or partial bond.", "bonds_to_the_surface": {"adsorbate C (which had bonds to 1 C and 2 H) to surface La (which had bonds to 6 O)": {"ang": [3.23], "bond_index_ICOBI": [0.08]}}, "height_of_its_lowest_C_over_the_outermost_O_ang": 2.61, "its_most_changed_bonds_free_and_adsorbed_ang": {"C–C": [[1.325, 1.329]], "C–H": [[1.083, 1.085], [1.083, 1.085], [1.084, 1.083], [1.084, 1.083]]}, "angles_free_and_adsorbed_deg": {"at its bonded C": [[116.7, 121.7, 121.7], [116.9, 121.1, 122.1]]}, "largest_move_in_the_slab_but_for_H_ang": {"La": 0.05}, "shortest_distance_to_its_periodic_images_ang": 9.12}, "parts_of_the_energy_eV": {"straining_the_slab": 0.02, "straining_the_adsorbate": 0.0, "joining_the_two_in_those_shapes": -0.41}, "rVV10's_term_within_the_whole_eV": -0.17, "bader_charges_e": {"net_on_the_adsorbate's_atoms": 0.0, "at_its_closest_bonds_before_and_after": {"adsorbate C (which had bonds to 1 C and 2 H)": [-0.03, -0.06], "surface La (which had bonds to 6 O)": [2.09, 2.08]}}, "dipole_of_the_free_adsorbate_debye": 0.0, "shift_of_the_vacuum_level_on_adsorption_eV": -0.11, "vibrations": {"about": "Harmonic and unscaled. The slab is fixed. Modes against the surface are rough, and those under 100 cm⁻¹ aren't listed.", "free_per_cm": [3224, 3194, 3133, 3119, 1683, 1470, 1380, 1245, 1078, 973, 967, 831], "adsorbed_per_cm": [3225, 3198, 3125, 3116, 1662, 1457, 1368, 1239, 1070, 984, 971, 821, 210, 149, 117], "change_of_zero_point_energy_on_adsorption_eV": 0.04}, "structure": {"about": "In Å, from the slab's nearest atom, with z along the outward normal.", "cell_ang": [[11.786, 0.0, 0.0], [-5.893, 10.207, 0.0], [0.0, 0.0, 31.0]], "adsorbate": ["C -1.51 -1.64 2.63", "C -2.18 -0.49 2.62", "H -1.98 -2.57 2.90", "H -0.46 -1.67 2.34", "H -1.70 0.44 2.34", "H -3.23 -0.43 2.90"], "nearest_atoms_of_the_slab": ["O 0.00 0.00 0.00", "O -3.97 0.00 -0.01", "O -1.98 -3.43 -0.01", "La -1.99 -1.15 -0.54", "O -1.98 3.39 0.03", "O 1.94 -3.41 0.03", "La 1.95 -1.15 -0.60", "La -0.02 2.26 -0.60", "La -3.95 2.26 -0.60", "La -0.01 -4.55 -0.60"]}}, "orbital_levels_from_the_vacuum_eV": {"about": "A thin slab's edges differ from a thick crystal's, and may be those of either face. An empty level within 1.2 eV of the vacuum is left out.", "r²SCAN+rVV10": {"clean_slab_over_the_whole_zone": {"highest_filled": -5.74, "lowest_empty": -1.34}, "free_adsorbate": {"highest_filled": -6.95}, "clean_slab_on_the_mesh": {"highest_filled": -5.81, "lowest_empty": -1.34}, "with_the_adsorbate_on_the_mesh": {"highest_filled": -5.7, "lowest_empty": -1.31, "shares_of_those_on_the_adsorbate": [0.0, 0.64]}}, "HSE06": {"clean_slab_over_the_whole_zone": {"highest_filled": -6.36}, "free_adsorbate": {"highest_filled": -7.51}, "clean_slab_on_the_mesh": {"highest_filled": -6.44}, "with_the_adsorbate_on_the_mesh": {"highest_filled": -6.33, "shares_of_those_on_the_adsorbate": [0.01]}}}, "runs_below": "They are those on the slab with its adsorbate, and any that ran out of memory. The references' had like inputs, and are left out with their warnings. The first steps were stopped after six on purpose, which the DFT code can call a failure.", "run_times": ["search for poses with the learned potential PET-MAD-S 1.6.0 and D3 (96 atoms): 1,182 s on 16 vCPUs (AMD EPYC).", "r²SCAN+rVV10 first steps from several poses in the DFT code, 3 runs (96 atoms): 303 to 1,406 s each on 8 vCPUs (Intel Xeon).", "r²SCAN+rVV10 relaxation, 3 runs (96 atoms): 65 to 477 s each on 8 vCPUs (Intel Xeon).", "r²SCAN+rVV10 forces at displaced structures, for vibrations, in the DFT code (96 atoms): 1,736 s on 8 vCPUs (Intel Xeon).", "r²SCAN+rVV10 single point (96 atoms): 684 s on 8 vCPUs (Intel Xeon).", "rev-vdW-DF2 and RPBE single points (96 atoms): 65 s on 8 vCPUs (Intel Xeon).", "HSE06 single point (96 atoms): 1,138 s on 8 vCPUs (Intel Xeon).", "run in the DFT code that needed more memory: 1,102 s on 8 vCPUs (Intel Xeon).", "ωB97M-V single point (96 atoms): 623 s on 16 vCPUs (AMD EPYC)."]}